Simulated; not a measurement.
{"step": "CH3OH* → CH3* + OH*", "covered_by": "CO*, 4 in the cell, or 3.9 a nm²", "face": "Ir(111)", "about": "Part of a network of reactions for the thermal atomic layer deposition of Ir on itself. The slab was cut from the crystal at rev-vdW-DF2's lattice (a = 3.859 Å), and is 11.1 Å thick, with its lowest 67% of atoms held. In rev-vdW-DF2's tests of this slab with Cl, CO and an adatom, a finer k-mesh than the energies' moved an energy of adsorption by up to 0.02 eV (1.0%), a wider cell (where the site was the same) by 0.05 eV (2.3%), and more held layers by 0.06 eV (2.9%), where the percentages are of those energies' mean size.", "method": "Plane-wave PAW DFT in our DFT code. rev-vdW-DF2 made the structures and vibrations, from starts that learned potentials proposed, and r²SCAN+rVV10, optB88-vdW and RPBE are single points on those structures. optB88-vdW is close kin to rev-vdW-DF2, so their agreement shows little. RPBE has no dispersion, so it binds large fragments too weakly, to the slab and to each other. A star marks what is adsorbed. Energies are electronic, with no zero-point energy unless they say so. PET-MAD ran with D3 dispersion. The slab is Ir96, with its lowest 64 atoms held, in a cell of 1.03 nm² by 27.5 Å, with a dipole correction. Its k-mesh is 2×2 shifted for structures and 3×3 shifted for energies, which are extrapolated from a Gaussian smearing of 0.2 eV. Each energy had a search for lower electronic states. rev-vdW-DF2's also tested for a magnet, and the other methods have spin only where it found one. In a bond or a structure the slab's atoms are marked (s) and the layer's (l), and z is from the slab's highest atom under the layer alone. Atoms count as bonded within 1.22 times the sum of their covalent radii plus 0.1 Å, and hollows of different stacking aren't told apart. Wavenumbers are with the slab held still, so by the reduced mass the stretch of a bond to one of its atoms is too low, by up to about half where that atom is much the lighter. The layer is held still too, so the stretch of a heavy atom's bond to one of its light atoms can be several times too low. The layer's copies are spectators, and whatever the equation names is added to them. Every structure has that same count, which stay whole on the slab but are arranged anew, and its energy is taken against the layer alone, as its own search arranged it, which needn't be the lowest way. What is added can squeeze the spectators into the rest of a small cell, which can cost more than on a wide face at this coverage. Only a metal atom that is added, bare or in a complex, may bond to spectators, and not if one of its ligands is their like. Any other bond to one counts as another species, and so as another step. Whether such a layer would form, or last at a process's temperature, isn't tested here. Each reactant and product is at its lowest found, in a cell of its own with the whole layer.", "the_layer_alone_in_rev-vdW-DF2": {"copies_by_their_bonds": {"C to 1 Ir": 4}}, "search": "The learned potential PET-MAD began 18 scans and 40 guesses with the bonds half made, tried tops in 112 further arrangements of the spectators, and refined the lowest. DFT tried 2 of its lowest paths, and a lower one may exist. Moves between sites, of the spectators too, are taken to be faster than the step.", "known_errors": ["Against 15 barriers of small molecules on Ru, Rh, Ir and NiAl, derived from measurements (three are those of functionals that match molecular beams, one of them RPBE), the mean absolute error was 0.41 eV (46% of the mean size) in rev-vdW-DF2, 0.50 (55%) in r²SCAN+rVV10, 0.35 (39%) in optB88-vdW and 0.16 (18%) in RPBE. On average rev-vdW-DF2 put the 7 from the gas 0.56 eV (77%) too low, the 5 splittings on the surface 0.29 eV (31%) too low and the 3 recombinations 0.28 eV (22%) too high. In rev-vdW-DF2, 29 differences between them of over 0.2 eV (0.87 on average) were 58% off, and 86% had the right sign. So rev-vdW-DF2 missed our pass mark (0.2 eV and 25%, with differences under 50% off and 85% right in sign). RPBE met it. Trends between faces are barely tested. No measured case had a halogen, a precursor or a large ligand, or was on Mo or a silicide.", "That check is of clean faces. Among spectators only two values were checked, water's binding among O on Ru and CO's barrier to burning among O on Rh (with 0.44 of a layer, against the measured 0.5), and the mean absolute error was 0.18 eV (20% of the mean size) in rev-vdW-DF2, 0.33 (37%) in r²SCAN+rVV10, 0.18 (21%) in optB88-vdW and 0.27 (30%) in RPBE. These are too few for a pass.", "A lower arrangement may exist. A fragment that is no step's reactant has seldom had such a start.", "Of 161 random states and tops on covered faces, a search twice as long from another seed found one lower by over 0.1 eV for 29 (18%), by 1.12 eV at most, and only a higher one for 25. It found one for 1 of the 2 that had none.", "In 14 random cases with no spin in the narrower cells, VASP's r²SCAN+rVV10 gave the saddles' heights over their two ends within 0.008 eV of this program's on average (1.0% of their mean size), and 0.04 eV at worst."], "outcome": "The top is a saddle that was converged on DFT's forces, with a negative curvature along its mode. DFT relaxations from its two sides gave the structures before and after it. Those could stop at 0.05 eV/Å, so either may be a shelf and no true minimum.", "top_above_the_reactants_eV": {"covered": {"rev-vdW-DF2": 1.98, "r²SCAN+rVV10": 2.1, "optB88-vdW": 1.98, "RPBE": 2.15, "range": "0.17 eV, 8% of their mean size (0.12 eV without RPBE)"}, "clean": {"rev-vdW-DF2": 2.15, "r²SCAN+rVV10": 2.31, "optB88-vdW": 2.13, "RPBE": 2.28}}, "top_above_the_free_molecule_eV": {"covered": {"rev-vdW-DF2": 1.39, "r²SCAN+rVV10": 1.29, "optB88-vdW": 1.36, "RPBE": 2.39, "range": "1.10 eV, 68% of their mean size (0.10 eV without RPBE)", "signs": "agree"}, "clean": {"rev-vdW-DF2": 1.44, "r²SCAN+rVV10": 1.41, "optB88-vdW": 1.41, "RPBE": 2.24}}, "top_above_the_products_eV": {"covered": {"rev-vdW-DF2": 1.87, "r²SCAN+rVV10": 2.09, "optB88-vdW": 1.85, "RPBE": 1.86, "range": "0.24 eV, 13% of their mean size (0.24 eV without RPBE)"}, "clean": {"rev-vdW-DF2": 2.18, "r²SCAN+rVV10": 2.41, "optB88-vdW": 2.16, "RPBE": 2.17}}, "reaction_energy_eV": {"covered": {"rev-vdW-DF2": 0.11, "r²SCAN+rVV10": 0.01, "optB88-vdW": 0.13, "RPBE": 0.29, "range": "0.28 eV, 207% of their mean size (0.12 eV without RPBE)", "signs": "too near zero to tell"}, "clean": {"rev-vdW-DF2": -0.03, "r²SCAN+rVV10": -0.1, "optB88-vdW": -0.03, "RPBE": 0.11}}, "rise_of_the_top_from_the_clean_face_eV": {"rev-vdW-DF2": -0.05, "r²SCAN+rVV10": -0.12, "optB88-vdW": -0.05, "RPBE": 0.16, "range": "0.28 eV, of values near zero (0.07 eV without RPBE)", "signs": "differ, but only by RPBE's"}, "rates": {"about": "By transition-state theory, at kT/h over the highest in free energy of the top and the two sides, with no tunnelling, diffusion or count of equivalent paths. Where two fragments meet, a constant is per site, and is to be multiplied by both coverages. The adsorbate's atoms vibrate harmonically on a rigid slab, with imaginary modes and those under 50 cm⁻¹ raised to that, which understates the entropy of what is loosely bound. They leave out the layer's own vibrations and the entropy of its arrangements.", "°C": [200, 300, 400], "forward": {"rev-vdW-DF2_zero_point_change_to_the_top_eV": -0.14, "rev-vdW-DF2_prefactor_over_the_top_at_300_°C_per_s": "6.9e+12", "log10_rate_constant_per_s": {"rev-vdW-DF2": [-6.8, -3.3, -0.8], "r²SCAN+rVV10": [-8.1, -4.4, -1.7], "optB88-vdW": [-6.8, -3.3, -0.8], "RPBE": [-8.7, -4.8, -2.1], "range": [1.9, 1.5, 1.3], "range_without_RPBE": [1.3, 1.1, 0.9]}}, "backward": {"rev-vdW-DF2_zero_point_change_to_the_top_eV": -0.05, "rev-vdW-DF2_prefactor_over_the_top_at_300_°C_per_s": "1.8e+13", "log10_rate_constant_per_s": {"rev-vdW-DF2": [-6.3, -2.8, -0.4], "r²SCAN+rVV10": [-8.5, -4.7, -2.0], "optB88-vdW": [-6.0, -2.6, -0.2], "RPBE": [-6.2, -2.7, -0.3], "range": [2.5, 2.1, 1.8], "range_without_RPBE": [2.5, 2.1, 1.8]}}, "from_the_gas": {"about": "Of an ideal gas that is trapped at every collision, and then either leaves or takes this step, on 15 sites a nm². It assumes a free way to where the path begins, which may be a ready hole in the layer, so the real chance may be orders of magnitude lower.", "collisions_per_site_and_s_at_10_Pa": [14000.0, 13000.0, 12000.0], "log10_chance_per_collision_if_the_way_in_is_free": {"rev-vdW-DF2": [-17.9, -15.2, -13.3], "r²SCAN+rVV10": [-16.8, -14.3, -12.6], "optB88-vdW": [-17.5, -14.9, -13.1], "RPBE": [-28.5, -24.0, -20.8], "range": [11.7, 9.7, 8.2], "range_without_RPBE": [1.1, 0.9, 0.7]}}}, "in_rev-vdW-DF2": {"apart": {"CH3OH*": "O to 1 Ir", "CH3*": "C to 1 Ir", "OH*": "O to 2 Ir"}, "along_the_path": {"before": {"eV_against_the_top_on_the_structures_mesh": -1.91, "parting_C1–O5_Å": 1.45, "bonded": "O to 1 Ir"}, "top": {"eV_against_the_top_on_the_structures_mesh": 0.0, "parting_C1–O5_Å": 2.14, "bonded": "O to 1 Ir"}, "after": {"eV_against_the_top_on_the_structures_mesh": -1.63, "parting_C1–O5_Å": 2.8, "bonded": "C to 2 Ir; H to 1 Ir; O to 1 Ir"}}, "at_the_top": {"bonds_to_the_slab_Å": {"O5–Ir(s)": [2.03]}, "own_bonds_Å": {"C1–H2": 1.09, "C1–H3": 1.1, "C1–H4": 1.09, "O5–H6": 0.98}, "bader_charge_e": -0.14, "bader_charges_e": {"C1": -0.01, "H2": 0.08, "H3": 0.06, "H4": 0.08, "O5": -0.89, "H6": 0.54}, "work_function_eV": {"the_layer_alone": 5.99, "with_it": 5.56}, "wavenumbers_cm-1": "547i 86 129 148 180 224 408 506 576 709 858 1017 1321 1365 2954 3108 3182 3560", "to_the_nearest_spectators_Å": ["H3–C(l) 2.48", "H6–C(l) 2.62", "H4–C(l) 3.69"], "structure_Å": "C1 0.00 0.00 2.44; H2 0.41 0.60 3.24; H3 0.70 -0.76 2.06; H4 -1.03 -0.33 2.53; O5 -0.72 1.92 1.82; H6 -0.10 2.55 2.24; Ir(s) -0.61 2.18 -0.19; C(l) 2.24 -2.68 1.82; C(l) 2.42 2.00 1.78; C(l) -4.66 -0.19 1.84"}}, "notes": ["In RPBE the reactant lies above the free molecule at this structure, so barriers and rates from that state mean little there."], "run_times": ["a search for a fragment's layers with the learned potential PET-MAD (136 atoms): 3,047 s on 16 vCPUs (AMD EPYC).", "anneals by molecular dynamics, and relaxations with a learned potential, and not DFT (104 atoms): 102 s on one shared H100.", "relaxations with a learned potential, and not DFT (104 atoms): 1 s on one shared H100.", "rev-vdW-DF2 relaxation of a slab in our DFT code, 5 runs (104 atoms): 62 to 231 s each on 16 vCPUs (AMD EPYC, Intel Xeon).", "rev-vdW-DF2 single point on a slab in our DFT code, with a search for lower electronic states, 3 runs (104 to 110 atoms): 61 to 1,297 s each on 16 vCPUs (AMD EPYC, Intel Xeon).", "a search for a fragment's poses with the learned potential PET-MAD (102 atoms): 256 s on 16 vCPUs (AMD EPYC).", "a search for a step's saddles with the learned potential PET-MAD, 2 runs (102 to 110 atoms): 2,213 to 2,285 s each on 16 vCPUs (AMD EPYC, Intel Xeon).", "a search for a fragment's poses among spectators with the learned potential PET-MAD (110 atoms): 423 s on 16 vCPUs (AMD EPYC).", "rev-vdW-DF2 search for a saddle and its ends in our DFT code, with the learned potential PET-MAD choosing the steps (110 atoms): 1,205 s on 16 vCPUs (Intel Xeon).", "r²SCAN+rVV10 single point on a slab in our DFT code, with a search for lower electronic states, 2 runs (104 to 110 atoms): 226 to 290 s each on 16 vCPUs (AMD EPYC).", "optB88-vdW single point on a slab in our DFT code, with a search for lower electronic states, 2 runs (104 to 110 atoms): 69 to 108 s each on 16 vCPUs (AMD EPYC, Intel Xeon).", "RPBE single point on a slab in our DFT code, with a search for lower electronic states, 2 runs (104 to 110 atoms): 55 to 158 s each on 16 vCPUs (AMD EPYC, Intel Xeon).", "rev-vdW-DF2 force constants of an adsorbate by finite differences in our DFT code (110 atoms): 991 s on 16 vCPUs (AMD EPYC)."]}